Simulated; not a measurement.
{"formula": "Tl3AsO4", "space_group": "P6_3", "property": "surface energy and band edges", "of": {"face": "(1 0 -1 0)", "termination": "Tl, with O at 0.27 Å and Tl at 1.39 Å beneath it as cut"}, "method": {"name": "r²SCAN on a slab, with HSE06 for the band edges that are marked so", "program": "dft", "known_error": "In our tests on ten faces, ionisation energies were on average 0.4 eV off in HSE06 and 0.8 in r²SCAN, and up to 1.1 and 1.7 too low (MgO), and seven faces' affinities 0.3 and 0.4 eV off on average, and up to 0.9 and 1.2; the surface energy is untested."}, "notes": ["The cut breaks 4.4 Tl–O (2.55 Å) bonds per nm², for the two new faces together.", "The slab is bare and stoichiometric. A learned potential (PET-OMat) chose its cut and starting positions, from which r²SCAN relaxed it, with its middle held. A reconstruction may have been missed.", "The remaining notes are on the crystal's structure and ground state.", "The gap in r²SCAN is typically 20 to 30% too narrow, by our tests."], "structure": {"cell": {"a": 8.737, "c": 5.206}, "sites": [["Tl", "6c", 0.089, 0.3623, 0], ["As", "2b", "1/3", "2/3", 0.4849], ["O", "2b", "1/3", "2/3", 0.1552], ["O", "6c", 0.1249, 0.5253, 0.5853]], "relaxed_in": "r²SCAN", "starting_structure": "a calculated one from the Materials Project", "slab": {"atoms": 48, "thickness_A": 22.7, "surface_cell": {"a": 5.21, "b": 8.74, "gamma": 90.0}}}, "values": {"surface_energy_J_per_m2": 0.16, "ionisation_energy_eV": 5.53, "electron_affinity_eV": 2.65, "ionisation_energy_hse06_eV": 5.81, "electron_affinity_hse06_eV": 2.43, "gap_at_face_eV": 2.88, "tensile_surface_stress_averaged_over_directions_N_per_m": 0.1, "outer_atoms_move_out_from_slab_middle_A": {"Tl": -0.16}}, "ground_state": {"method": "r²SCAN", "program": "dft", "energy_above_hull_meV_per_atom": 0, "magnetic_order": "none"}, "notes_on_the_results": {"notes": ["The values leave out spin–orbit coupling, which takes the crystal's gap from 2.88 to 2.80 eV, and can move both band edges."]}, "run_times": {"this_property": ["The learned potential PET-OMat, first guess at the structure, which DFT may not use (16 atoms): 9 s on 4 vCPUs (AMD EPYC).", "The learned potential PET-OMat, screening and relaxations of candidate slabs, 4 runs: from 2.4 min (at most 128 atoms, 1 face) to 14 min (at most 128 atoms, 13 faces) on 16 vCPUs, summing to 24 min.", "r²SCAN relaxation in a fixed cell, 6 runs (cell with vacuum): from 29 s (48 atoms, 8 k-points, 5 steps) to 2.5 min (80 atoms, 4 k-points, 11 steps) on 16 vCPUs (AMD EPYC), summing to 7.8 min.", "r²SCAN single point, 7 runs (cell with vacuum): from 17 s (32 atoms, 12 k-points) to 85 s (128 atoms, 4 k-points) on 16 vCPUs (AMD EPYC), summing to 5.1 min.", "r²SCAN single point, 5 runs: from 12 s (16 atoms, 48 k-points) to 40 s (48 atoms, 3 k-points, cell with vacuum) on 4 vCPUs (AMD EPYC), summing to 2.0 min.", "r²SCAN single point with band energies, 3 runs (cell with vacuum): from 57 s (48 atoms, 12 k-points, bands at 22 k-points) to 4.7 min (128 atoms, 4 k-points, bands at 13 k-points) on 16 vCPUs (AMD EPYC), summing to 7.7 min.", "r²SCAN single point with band energies, 2 runs (16 atoms, bands at 1 k-point): 9 s (45 k-points) and 10 s (36 k-points) on 4 vCPUs (AMD EPYC).", "HSE06 single point with band energies (16 atoms, 45 k-points, bands at 2 k-points): 46 s on 16 vCPUs (AMD EPYC).", "HSE06 single point, 3 runs (cell with vacuum): from 56 s (32 atoms, 6 k-points) to 5.4 min (80 atoms, 3 k-points) on 16 vCPUs (AMD EPYC), summing to 7.6 min.", "Together these used 14 vCPU-hours.", "These runs were for 3 cuts of its faces together."]}}